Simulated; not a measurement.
{"film": "amorphous SiBCN with 8% H", "gas": "HF", "method": "Plane-wave PAW DFT in VASP 6.6.1, at Γ, in fixed periodic cells with one neutral molecule or atom of the gas. The learned potential PET-MAD-S 1.6, with D3, proposed the sites and paths, and chose the optimiser's steps. Any structure here was then relaxed on r²SCAN+rVV10's own forces, with a cutoff of 400 eV and VASP's standard PAW datasets for most non-metals. Those settings also gave the vibrations, and leave multiple bonds such as N₂'s about 1% too long. Energies are single points at those structures, with more accurate datasets and a cutoff of 600 eV, in r²SCAN+rVV10, rev-vdW-DF2, PBE0-D3(BJ) and r²SCAN. The last lacks long-range dispersion, and any of them may prefer another site or path than the first's. Spin is assumed to be absent. Energies have no zero-point or thermal term, unless they say so.", "cells": "The film is modelled by 5 periodic cells, with no surface, which were chosen from 12 for a low energy and a wide gap. Each was built from chosen groups, with no dangling bond, by Wooten, Winer and Weaire's bond switching on our own rough springs, at a chosen 2.3 g/cm³, so its chemistry is assumed, and a deposited film has more defects. The learned potential PET-MAD-S 1.6 then relaxed each, with or without a brief anneal, and kept whichever of 20 or more local disturbances lowered it, and r²SCAN+rVV10 relaxed it to zero stress. Relaxing them broke a few bonds in four of the five, so their gaps may be those of defects. This case tried 5 of them, with their atoms relaxed again in VASP.", "check_against_measurements": "This case has no verdict of its own. r²SCAN+rVV10's medians, with zero-point energy, were compared with measurements by marks that were set beforehand. Plain, melt-quenched amorphous SiO₂ passes, against silica glass. For He, Ne, H₂, O₂, Ar and N₂ the barriers to diffusion are off by 0.11 eV (14%) on average, and the permeabilities, at 200 to 1,000 °C, by a factor of 5. With Kr too, the permeabilities' activation energies are off by 0.16 eV (19%). Ar's barriers are too high, and O₂'s and N₂'s too low. SiO₂ of ordinary density that was built by bond switching is too open: its permeabilities are about 30 times too high, and their activation energies just miss their mark of 25%. A looser set of four barriers to diffusion, whose real films may differ from these cells, is off by 44%, and misses its mark of 35%. He's in amorphous ZrSiO₄ is within 1%, and water's is too low by under 10% in SiO₂ and by about a quarter in porous SiCOH, but H₂'s in hydrogenated carbon is six times too high. Against membranes that probably have pores or defects, with no mark, the activation energies of He and H₂ in SiC:H are six to eight times too high, and in the most methylated SiCOH, He's is about 20% too high and CO₂'s a third of the measured one. So a deposited film may pass a gas far more easily than these cells do.", "known_errors": "These are of the barrier to permeation in r²SCAN+rVV10, with percentages of the values' mean size. A case's cells scatter by 0.42 eV (37%) on average, as a standard deviation, so a median of five is itself rough. In cells of 22 films, nearly all of light elements, eight k-points or single points in a second code (our DFT code) each moved it by under 0.01 eV (under 1%) on average. Relaxing at the final settings moved it by 0.02 eV (1%), mostly through one cell that fell by a fifth. In the learned potential, eight copies of the cell with one molecule lowered it by 0.04 eV (3%) on average, and by up to 0.12 eV, in the 20 that converged. A harder search from another seed gave the same value, to 0.03 eV, in 24 of 28 cells, a lower one in two, a higher one in one, and no path in one. ", "film_alone": {"atoms_in_a_cell": {"Si": 28, "B": 24, "N": 54, "C": 8, "H": 10}, "density_g_per_cm3": 2.39, "median_gap_at_Γ_eV": {"r²SCAN+rVV10": 2.67, "rev-vdW-DF2": 2.27, "PBE0-D3(BJ)": 4.09, "r²SCAN": 2.69}}, "definitions": "A cell's path is the lowest that was found on which the gas can go on without end, in any one direction, through the periodic film. A window is a narrow place between two voids, and a top is a maximum of the energy along a path. The barrier to permeation is the highest top's energy minus the free gas's, and is negative where the whole path lies below that. The barrier to diffusion is that top's energy minus the cell's lowest site's, for a gas that has come to equilibrium among the sites. The gas has to stay whole, with no new covalent bond, though it may bind to a metal's ion, and H₂O, NH₃, HF and H₂ to any cation. Nothing here includes pinholes, cracks, grain boundaries, pores wider than a cell or transport after a reaction, any of which can carry far more in a real film. The potential searched the windows, dropping any hop in which the gas reacts, and it alone shows that a path joins up. DFT converged those of its tops that could be the highest, and their rivals, and then relaxed to both sides of the highest. A ring is a loop of the film's bonds at that top. The gas is followed in straight lines from the top to the minima on both sides, and may cross the smallest ring well before or after the top, which counts only if that ring is still whole. A larger ring is also named if one was found around the gas at the top. A top's lowest vibration is taken for the one along the path, and is left out. The gas's vibrations are harmonic, with the film held. One whose force constant is negative or under 0.05 eV/Å² is listed as soft, and is raised to that wherever it's used. The film's strain energy is that of its atoms as they stand, with the gas taken away, minus the relaxed film's. Two of the film's atoms count as bonded up to 0.33 Å beyond their covalent radii's sum, but not a metal to a metal, Si or Ge, nor two cations that only share an edge. A bond is listed as broken or made only if their distance also changes by more than 0.5 Å.", "cells_with_a_value": 3, "doubts": ["Some of these results are doubtful; see the notes after them."], "median_barrier_to_permeation_eV": {"r²SCAN+rVV10": -0.13, "rev-vdW-DF2": -0.07, "PBE0-D3(BJ)": -0.09, "r²SCAN": 0.03}, "methods_with_dispersion_agree_on_that": {"on_the_sign": true, "spread_eV": 0.06, "as_a_percent_of_r²SCAN+rVV10's": 46}, "median_barrier_to_diffusion_eV": {"r²SCAN+rVV10": 0.71, "rev-vdW-DF2": 0.75, "PBE0-D3(BJ)": 0.69, "r²SCAN": 0.72}, "r²SCAN+rVV10's_medians_with_the_gas's_zero-point_energy_eV": {"permeation": -0.07, "diffusion": 0.7}, "rough_permeability": {"about": "By transition-state theory at each cell's highest top alone: (kT/h) × (q_top/q_gas) × exp(−E/kT) × L²/(3V) ÷ RT. E is the barrier to permeation with no zero-point energy, L the path's repeat and V the cell's volume. q_top is the partition function of the gas's vibrations there, less the lowest, and q_gas the free ideal gas's in a unit volume, both from the bottoms of their wells. Every method takes r²SCAN+rVV10's vibrations. For a dilute gas, the flux through a film is this times the difference in pressure, divided by the thickness. It leaves out other paths and tops, tunnelling, the film's own motion and any change in the film on heating. It's therefore uncertain by a power of ten at best, and by many where the barrier is high, the film is cold or the cells differ. At 25 °C the median cell's lowest site would be half full at about 1e-2 Pa, above which the gas isn't dilute and this may not hold.", "median_log10_of_mol_per_m_s_Pa": {"25 °C": {"r²SCAN+rVV10": -13.2, "rev-vdW-DF2": -14.0, "PBE0-D3(BJ)": -13.7, "r²SCAN": -16.0}, "200 °C": {"r²SCAN+rVV10": -13.8, "rev-vdW-DF2": -14.3, "PBE0-D3(BJ)": -14.1, "r²SCAN": -15.6}, "400 °C": {"r²SCAN+rVV10": -14.1, "rev-vdW-DF2": -14.4, "PBE0-D3(BJ)": -14.2, "r²SCAN": -15.3}}, "r²SCAN+rVV10's_in_each_cell": {"25 °C": [-13.2, -11.8, -13.8], "200 °C": [-13.8, -12.9, -14.0], "400 °C": [-14.1, -13.4, -14.1]}}, "by_cell": {"cell 1": {"search": "The potential tried 71 windows and relaxed 12 hops among 27 sites, in 13,411 force calls. The path repeats after 11.1 Å. DFT was run at 3 of its 8 tops, and at 4 of rival paths.", "highest_top": {"energy_above_the_free_gas_eV": {"r²SCAN+rVV10": -0.13, "rev-vdW-DF2": -0.09, "PBE0-D3(BJ)": -0.14, "r²SCAN": 0.03}, "r²SCAN+rVV10": {"zero-point_energy_above_the_free_gas's_eV": 0.06, "gas's_wavenumbers_per_cm": [120, 210, 650, 720, 3330], "gas's_bonds_Å": [0.961], "nearest_contacts_Å": "H···C 1.97, H···B 2.30, H···H 2.56, H···Si 2.56, F···N 2.71, H···N 2.76", "gas's_Bader_charge": -0.09, "from_its_centre_to_the_untouched_film's_nearest_atom_Å": 2.46, "film's_largest_move_Å": "Si 0.63", "film's_strain_energy_eV": 0.18, "film's_bonds_changed": "none", "gas's_atoms_from_its_centre_Å": "F -0.01 0.05 -0.01; H 0.27 -0.86 0.14", "film's_atoms_within_4_Å_of_that_centre": "H -2.23 -1.40 -0.07; N -2.64 -0.55 0.30; N 2.25 0.80 -1.45; C 1.45 -2.37 0.62; B 1.93 -2.19 -0.72; B -2.97 0.49 -0.56; N 0.47 -0.94 2.90; Si 1.97 -1.27 2.01; N 2.74 0.24 1.61; N -2.65 0.38 -2.03; Si 3.37 0.50 -0.05; Si 2.02 -0.34 -2.75; N 2.14 -1.96 -2.05; N 0.49 -0.32 -3.53; N -2.48 0.79 2.65; Si -3.11 -0.70 1.94; H 0.64 3.63 -0.76; B -2.77 1.93 1.76; Si -0.69 -2.24 3.01; Si 2.07 2.42 -2.10; N -2.22 -2.07 2.34; B -2.28 1.62 -2.74; C -3.53 1.73 0.31"}}, "barrier_to_diffusion_eV": {"r²SCAN+rVV10": 0.75, "rev-vdW-DF2": 0.71, "PBE0-D3(BJ)": 0.62, "r²SCAN": 0.74}}, "cell 2": {"search": "The potential tried 72 windows and relaxed 20 hops among 30 sites, in 17,119 force calls. The path repeats after 11.1 Å. DFT was run at 2 of its 9 tops, and at 0 of rival paths.", "highest_top": {"energy_above_the_free_gas_eV": {"r²SCAN+rVV10": -0.2, "rev-vdW-DF2": -0.07, "PBE0-D3(BJ)": -0.09, "r²SCAN": -0.04}, "r²SCAN+rVV10": {"it_is": "a converged saddle", "zero-point_energy_above_the_free_gas's_eV": 0.05, "gas's_wavenumbers_per_cm": [160, 200, 290, 760, 3470], "gas's_bonds_Å": [0.958], "nearest_contacts_Å": "F···H 1.79, H···H 1.87, H···N 2.01, H···N 2.28, F···H 2.39, H···Si 2.61", "gas's_Bader_charge": -0.06, "from_its_centre_to_the_untouched_film's_nearest_atom_Å": 1.73, "film's_largest_move_Å": "H 0.70", "film's_strain_energy_eV": 0.24, "film's_bonds_changed": "none", "gas's_atoms_from_its_centre_Å": "F 0.01 0.04 -0.02; H -0.28 -0.75 0.43", "film's_atoms_within_4_Å_of_that_centre": "H -0.24 1.28 1.24; H 2.30 -0.66 -0.10; H -0.95 -2.39 -0.18; N 0.04 -2.63 -0.20; Si 0.93 -1.97 -1.54; N -0.55 1.52 2.18; N 0.17 -0.84 -2.67; N 2.39 -1.25 -0.92; N -1.91 -1.23 1.95; Si 0.09 0.89 -3.05; Si -1.56 0.23 2.86; N -1.63 1.42 -2.59; B 3.01 1.34 -1.93; B -0.15 2.86 2.54; C 1.94 1.44 -3.08; Si -1.01 -2.53 2.90"}}, "barrier_to_diffusion_eV": {"r²SCAN+rVV10": 0.71, "rev-vdW-DF2": 0.77, "PBE0-D3(BJ)": 0.73, "r²SCAN": 0.72}, "the_step_across_that_top_in_r²SCAN+rVV10": {"gas's_move_Å": 2.5, "film's_largest_move_Å": 0.3, "smallest_ring_found_that_the_gas_passes_through": "Si₅B₄CN₈", "top_above_the_minima_on_its_two_sides,_at_the_relaxations'_settings_eV": [0.21, 0.21]}}, "cell 5": {"search": "The potential tried 73 windows and relaxed 24 hops among 33 sites, in 19,690 force calls. The path repeats after 11.0 Å. DFT was run at 1 of its 10 tops, and at 1 of rival paths.", "highest_top": {"energy_above_the_free_gas_eV": {"r²SCAN+rVV10": -0.08, "rev-vdW-DF2": 0.05, "PBE0-D3(BJ)": 0.01, "r²SCAN": 0.09}, "r²SCAN+rVV10": {"it_is": "a converged saddle", "zero-point_energy_above_the_free_gas's_eV": 0.05, "gas's_wavenumbers_per_cm": [90, 170, 300, 730, 3610], "gas's_bonds_Å": [0.951], "nearest_contacts_Å": "H···N 2.08, H···H 2.09, H···N 2.10, F···B 2.17, H···Si 2.40, F···N 2.49", "gas's_Bader_charge": -0.06, "from_its_centre_to_the_untouched_film's_nearest_atom_Å": 2.05, "film's_largest_move_Å": "H 0.34", "film's_strain_energy_eV": 0.21, "film's_bonds_changed": "none", "gas's_atoms_from_its_centre_Å": "F 0.02 0.01 0.04; H -0.34 -0.17 -0.82", "film's_atoms_within_4_Å_of_that_centre": "B -0.86 1.34 1.52; H 1.06 0.95 -1.89; N -0.21 0.47 2.48; H -2.48 0.17 0.76; N 0.19 1.12 -2.39; N -2.31 1.01 1.31; N -0.75 -1.63 -2.24; C 0.43 -3.14 -0.12; C -0.40 2.85 1.38; N -1.27 -2.23 1.96; Si -0.49 -0.21 -3.22; Si 0.66 -2.62 -1.84; Si -1.29 -0.82 2.94; B 1.11 0.78 3.04; Si 0.41 -2.91 1.73; N 2.02 1.62 2.28; B -2.02 -2.33 -1.97; B 0.01 2.59 -2.63; N 2.16 -1.85 -2.41; N 0.26 3.45 -1.44; Si -0.87 3.72 -0.18; Si 1.45 3.13 1.69; H 1.60 -1.33 3.31"}}, "barrier_to_diffusion_eV": {"r²SCAN+rVV10": 0.7, "rev-vdW-DF2": 0.75, "PBE0-D3(BJ)": 0.69, "r²SCAN": 0.72}}}, "notes_on_the_results": {"doubts": ["The gas broke up or bonded to the film in 229 of the learned potential's 750 relaxations to a site, and in r²SCAN+rVV10's runs at 4 of 28 sites and tops. Those runs are left out. Many starts force it into tight places, so that share isn't a likelihood. Such a reaction could hold it more tightly, or carry it through in another form. A path also has to go round any hop in which it reacts, which can make the barrier far higher.", "There is no value in cells 3 and 4. The learned potential found no endless path on which the gas that it was shown stays whole, so DFT had none to try.", "A cell with no path may be one of the higher ones, which would leave the medians too low.", "In r²SCAN+rVV10 the gas reacts with the film on its way down from cell 1's highest top. That top is still counted, but the gas wouldn't stay whole on that path.", "In r²SCAN+rVV10 the gas reacts with the film on its way down from cell 5's highest top. That top is still counted, but the gas wouldn't stay whole on that path."]}, "run_times": ["r²SCAN+rVV10 relaxation and vibrations of the free gas, in VASP (2 atoms): 341 s on 16 vCPUs (Intel Xeon).", "single points in r²SCAN+rVV10, then rev-vdW-DF2, then r²SCAN, then PBE0-D3(BJ), in VASP, 14 runs (2 to 126 atoms): 238 to 1,438 s each on 16 vCPUs (AMD EPYC, Intel Xeon).", "r²SCAN+rVV10 relaxation of the film alone, in VASP, 6 runs (124 atoms): 172 to 459 s each on 16 vCPUs (AMD EPYC, Intel Xeon).", "the search for sites and paths with the learned potential PET-MAD-S 1.6, 5 runs (126 atoms): 1,233 to 4,362 s each on 16 vCPUs (AMD EPYC).", "r²SCAN+rVV10 relaxation of the gas at a site, in VASP, 17 runs (126 atoms): 175 to 932 s each on 16 vCPUs (AMD EPYC, Intel Xeon).", "r²SCAN+rVV10 search for the saddle at a top, in VASP, 11 runs (126 atoms): 266 to 1,790 s each on 16 vCPUs (AMD EPYC, Intel Xeon).", "r²SCAN+rVV10 relaxations from both sides of the highest top, in VASP, 3 runs (126 atoms): 661 to 870 s each on 16 vCPUs (AMD EPYC, Intel Xeon).", "single points in r²SCAN+rVV10, in VASP, 8 runs (124 atoms): 155 to 362 s each on 16 vCPUs (AMD EPYC, Intel Xeon).", "r²SCAN+rVV10 vibrations of the gas in the held film, in VASP, 8 runs (126 atoms): 573 to 844 s each on 16 vCPUs (AMD EPYC, Intel Xeon)."]}